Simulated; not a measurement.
{"formula": "C7H10N2O2", "space_group": "P-1", "property": "refractive index and optical absorption", "method": {"name": "r²SCAN+rVV10 by independent particles, moved to HSE06's gap, without excitons, local fields, phonons or spin–orbit coupling", "program": "dft", "known_error": "In our tests on three crystals of molecules or rare-gas atoms the refractive index was 6 to 9% too high, partly because their relaxed cells are denser than the measured ones."}, "notes": ["Local fields, which are strong in a molecule or a molecular ion, would lower the index most along its bonds, and can halve the birefringence, though they hardly changed a carbonate's.", "The onsets rest on HSE06's gap, which is too narrow in such crystals, and leave out excitons, which lower a real edge and so take back much of that error, or reverse it. In our two tests, that gap lay 0.3 and 0.4 eV above the measured edge of absorption.", "The remaining notes are on the crystal's structure and ground state.", "In a crystal of molecules, the gap in r²SCAN+rVV10 was typically 35 to 45% narrower than by G₀W₀ in our tests."], "structure": {"cell": {"a": 5.886, "b": 6.059, "c": 10.677, "alpha": 90.46, "beta": 94.79, "gamma": 115.81}, "sites": [["C", "2i", 0.0273, 0.48, 0.208], ["C", "2i", 0.095, 0.8361, 0.3625], ["C", "2i", 0.1957, 0.43, 0.1212], ["C", "2i", 0.2162, 0.7092, 0.2871], ["C", "2i", 0.3223, 0.7073, 0.5018], ["C", "2i", 0.3767, 0.8681, 0.1867], ["C", "2i", 0.4075, 0.6853, 0.0966], ["H", "2i", 0.0747, 0.6724, 0.7345], ["H", "2i", 0.1111, 0.4718, 0.8445], ["H", "2i", 0.0873, 0.3245, 0.0354], ["H", "2i", 0.1209, 0.9063, 0.5601], ["H", "2i", 0.2775, 0.3193, 0.1697], ["H", "2i", 0.2663, 0.9538, 0.1389], ["H", "2i", 0.3931, 0.7342, -0.001], ["H", "2i", 0.4054, 0.31, 0.8837], ["H", "2i", 0.4488, 0.5366, 0.3767], ["H", "2i", 0.4452, -0.0131, 0.7718], ["O", "2i", 0.0376, 0.0674, 0.6796], ["O", "2i", 0.4072, 0.6718, 0.6049], ["N", "2i", 0.1624, 0.8233, 0.4864], ["N", "2i", 0.3616, 0.6491, 0.3868]], "relaxed_in": "r²SCAN+rVV10", "starting_structure": "a measured one from the Crystallography Open Database"}, "values": {"refractive_index_at_long_wavelengths": 1.65, "electronic_permittivity": 2.72, "refractive_index_at_589_nm": 1.67, "refractive_index_at_589_nm_by_polarisation": {"at 57° from b": 1.55, "at 42° from b": 1.69, "at 32° from c": 1.76}, "birefringence_at_long_wavelengths": 0.202, "birefringence_at_589_nm": 0.216, "abbe_number": 51, "onset_of_direct_absorption_at_1_per_μm_eV": 5.95, "onset_above_band_gap_eV": 0.1, "onset_of_direct_absorption_at_10_per_μm_eV": 6.01, "direct_absorption_at_589_nm_per_μm": 0, "efficiency_of_an_ideal_solar_cell_0.5_μm_thick_by_direct_absorption_percent": 0.0}, "ground_state": {"method": "r²SCAN+rVV10", "program": "dft", "energy_above_hull_meV_per_atom": 112, "magnetic_order": "none"}, "notes_on_the_results": {"notes": ["Every transition is moved up by 1.09 eV, which makes the least direct gap 5.88 eV, as in HSE06. The band gap in HSE06 is 5.86 eV, and without phonons nothing is absorbed between the two.", "The transition across r²SCAN+rVV10's least direct gap, at Γ, is forbidden or nearly so: its Kane energy 2|p|²/m is under 0.01 eV. The first transition at that point whose mean Kane energy is 1 eV or more lies 1.15 eV higher.", "Some polarisation reaches 1 per μm at 5.94 eV, and at 6.04 eV all of them do, a spread of 0.10 eV. The first polarisation lies at 40° from c and the last at 31° from b, 84° apart.", "Up to 13 eV, the mean ε₂, smoothed by 0.1 eV, has peaks of 1.6 at 6.2 eV, 4.4 at 7.2 eV, 1.4 at 8.0 eV and 1.2 at 8.9 eV.", "The remaining notes are on the crystal's structure and ground state.", "Its volume ends 6% smaller than in the measured structure from which it began. The calculation leaves out thermal and zero-point expansion."]}, "run_times": {"this_property": ["HSE06 single point with band energies (42 atoms, 18 k-points, bands at 7 k-points): 69 s on 16 vCPUs (Intel Xeon).", "r²SCAN+rVV10 single point with independent-particle optics (42 atoms, 60 k-points, 151 bands, k·p interpolation between the k-points): 49 s on 16 vCPUs (Intel Xeon).", "r²SCAN+rVV10 single point with independent-particle optics (42 atoms, 60 k-points, 1 k-point for the optics, 64 empty bands): 26 s on 16 vCPUs (Intel Xeon).", "Together these used 38 vCPU-minutes."]}}